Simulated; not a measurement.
{"material": "amorphous GeMgO₃ on GaN", "family": "amorphous insulators on GaN and silicon carbide", "design": {"channel": "GaN", "host": "Ge", "guest": "Mg", "share": 0.5, "nitrogen": 0}, "what": "one periodic stack of amorphous GeMgO₃ and GaN(0001), with two interfaces", "formula": "Ga120Mg25Ge25H18N120O84", "method": "Quenched from the melt with the learned potential PET-MAD, and partly relaxed in r²SCAN with the channel's inner planes held. The barriers use this stack's line-up, HSE06 edges for the channel, and dielectric-dependent PBE0 edges for the vibrating glass. The channel is two mirrored halves, whose backs are capped with hydrogen and face each other across a gap.", "check_against_measurements": {"summary": "Barriers for holes were compared with 18 photoemission values from three groups, mostly of simple oxides on GaN. A change of insulator within one group's values was 0.63 eV off, against 1.03 eV for predicting no change, but among the metal oxides alone it was hardly better than predicting no change. Barriers for electrons failed the same check (1.6 eV off, no better than no change), and oxynitrides, the interface's own dipole and the other properties are unchecked.", "properties": {"barrier for holes": {"bar": "missed, with an error in a change of 0.63 eV, where 0.5 was allowed and predicting no change gives 1.03", "least_change_taken_as_resolved": "0.65 eV"}}, "failed": {"barrier for electrons": "an error in a change of 1.63 eV, against a bar of 0.50 and 1.60 for predicting no change"}}, "known_limit": "Against 12 measured cases on GaN and SiC, ten of this method's conduction edges were within about 0.8 eV, as often high as low. MgO's was about 3 eV too low, and that of an oxide of Al and Ti 1.5 eV too high. So a change in the barrier for electrons between insulators was no better than predicting none.", "caveats": ["By our own rule, a cell is partly crystallised if its cations' strongest Bragg peak is over half a perfect crystal's. Glassy ones have 0.15 to 0.4 of it, and some lie between.", "The hybrid's gaps of these glasses can miss those of real films by about 2 eV either way. Silica's is 9.9 eV against a measured 8.9 (Afanas'ev and Stesmans, 2000), and MgO's barriers on GaN are 2.3 eV for holes and 0.1 for electrons, against a measured 1.2 and 2.8 (Supardan and colleagues, 2019)."], "against_photoemission": "This very pair wasn't compared. In the check's MgO on GaN, the insulator's conduction edge over the channel's valence edge is 2.91 eV below one group's measured value, and the barrier for holes is 1.12 eV above one group's measured value. This design may miss by another amount.", "quench_ps": 13.8, "partly_crystallised": false, "strongest_bragg_peak_of_the_cations": 0.174, "barriers_ev": {"electrons": 1.29, "holes": 1.484}, "r2scan_gap_at_one_k_point_ev": 2.369, "largest_force_left_ev_angstrom": 0.581, "structure_from_learned_potential": {"lattice_angstrom": [[9.567, 5.524, 0.0], [-9.567, 5.524, 0.0], [0.0, 0.0, 47.646]], "sites_fractional": [["Ga", 0.0032, 0.5023, 0.5891], ["Ga", 0.1719, 0.8332, 0.5863], ["Ga", 0.0036, 0.0044, 0.5878], ["Ga", 0.1728, 0.3362, 0.5902], ["Ga", 0.3326, 0.6672, 0.5882], ["Ga", 0.3311, 0.1644, 0.5891], ["Ga", 0.5027, 0.5004, 0.59], ["Ga", 0.6698, 0.8346, 0.5895], ["Ga", 0.5065, 0.0043, 0.5881], ["Ga", 0.6669, 0.3353, 0.5888], ["Ga", 0.8368, 0.6675, 0.5882], ["Ga", 0.8358, 0.1707, 0.5885], ["N", 0.1671, 0.6662, 0.5739], ["N", 0.3379, 0.0022, 0.5748], ["N", 0.1694, 0.1681, 0.5749], ["N", 0.3394, 0.5035, 0.5755], ["N", 0.5026, 0.8352, 0.5762], ["N", 0.4985, 0.3319, 0.5762], ["N", 0.6684, 0.6674, 0.5759], ["N", 0.8351, 0.0028, 0.5751], ["N", 0.671, 0.1715, 0.5753], ["N", 0.8343, 0.4989, 0.5753], ["N", 0.0042, 0.8363, 0.5759], ["N", 0.0039, 0.3351, 0.5763], ["Ga", 0.1666, 0.666, 0.5337], ["Ga", 0.3342, 0.0009, 0.534], ["Ga", 0.1673, 0.1674, 0.5343], ["Ga", 0.3342, 0.5001, 0.5348], ["Ga", 0.5003, 0.8333, 0.5347], ["Ga", 0.4995, 0.3333, 0.5348], ["Ga", 0.6662, 0.6666, 0.5348], ["Ga", 0.8332, 0.0003, 0.5344], ["Ga", 0.6675, 0.1676, 0.5342], ["Ga", 0.8337, 0.4995, 0.5345], ["Ga", 0.0003, 0.8338, 0.5343], ["Ga", 0.001, 0.3337, 0.5349], ["N", 0.0, 0.5, 0.5209], ["N", 0.1667, 0.8333, 0.5209], ["N", 0.0, 0.0, 0.5209], ["N", 0.1667, 0.3333, 0.5209], ["N", 0.3333, 0.6667, 0.5209], ["N", 0.3333, 0.1667, 0.5209], ["N", 0.5, 0.5, 0.5209], ["N", 0.6667, 0.8333, 0.5209], ["N", 0.5, 0.0, 0.5209], ["N", 0.6667, 0.3333, 0.5209], ["N", 0.8333, 0.6667, 0.5209], ["N", 0.8333, 0.1667, 0.5209], ["Ga", 0.0, 0.5, 0.4799], ["Ga", 0.1667, 0.8333, 0.4799], ["Ga", 0.0, 0.0, 0.4799], ["Ga", 0.1667, 0.3333, 0.4799], ["Ga", 0.3333, 0.6667, 0.4799], ["Ga", 0.3333, 0.1667, 0.4799], ["Ga", 0.5, 0.5, 0.4799], ["Ga", 0.6667, 0.8333, 0.4799], ["Ga", 0.5, 0.0, 0.4799], ["Ga", 0.6667, 0.3333, 0.4799], ["Ga", 0.8333, 0.6667, 0.4799], ["Ga", 0.8333, 0.1667, 0.4799], ["N", 0.1667, 0.6667, 0.4664], ["N", 0.3333, 1.0, 0.4664], ["N", 0.1667, 0.1667, 0.4664], ["N", 0.3333, 0.5, 0.4664], ["N", 0.5, 0.8333, 0.4664], ["N", 0.5, 0.3333, 0.4664], ["N", 0.6667, 0.6667, 0.4664], ["N", 0.8333, 1.0, 0.4664], ["N", 0.6667, 0.1667, 0.4664], ["N", 0.8333, 0.5, 0.4664], ["N", 0.0, 0.8333, 0.4664], ["N", 1.0, 0.3333, 0.4664], ["Ga", 0.1667, 0.6667, 0.4253], ["Ga", 0.3333, 1.0, 0.4253], ["Ga", 0.1667, 0.1667, 0.4253], ["Ga", 0.3333, 0.5, 0.4253], ["Ga", 0.5, 0.8333, 0.4253], ["Ga", 0.5, 0.3333, 0.4253], ["Ga", 0.6667, 0.6667, 0.4253], ["Ga", 0.8333, 1.0, 0.4253], ["Ga", 0.6667, 0.1667, 0.4253], ["Ga", 0.8333, 0.5, 0.4253], ["Ga", 0.0, 0.8333, 0.4253], ["Ga", 1.0, 0.3333, 0.4253], ["N", 0.0, 0.5, 0.4119], ["N", 0.1667, 0.8333, 0.4119], ["N", 0.0, 0.0, 0.4119], ["N", 0.1667, 0.3333, 0.4119], ["N", 0.3333, 0.6667, 0.4119], ["N", 0.3333, 0.1667, 0.4119], ["N", 0.5, 0.5, 0.4119], ["N", 0.6667, 0.8333, 0.4119], ["N", 0.5, 0.0, 0.4119], ["N", 0.6667, 0.3333, 0.4119], ["N", 0.8333, 0.6667, 0.4119], ["N", 0.8333, 0.1667, 0.4119], ["Ga", 0.0, 0.5, 0.3708], ["Ga", 0.1667, 0.8333, 0.3708], ["Ga", 0.0, 0.0, 0.3708], ["Ga", 0.1667, 0.3333, 0.3708], ["Ga", 0.3333, 0.6667, 0.3708], ["Ga", 0.3333, 0.1667, 0.3708], ["Ga", 0.5, 0.5, 0.3708], ["Ga", 0.6667, 0.8333, 0.3708], ["Ga", 0.5, 0.0, 0.3708], ["Ga", 0.6667, 0.3333, 0.3708], ["Ga", 0.8333, 0.6667, 0.3708], ["Ga", 0.8333, 0.1667, 0.3708], ["N", 0.1667, 0.6667, 0.3574], ["N", 0.3333, 1.0, 0.3574], ["N", 0.1667, 0.1667, 0.3574], ["N", 0.3333, 0.5, 0.3574], ["N", 0.5, 0.8333, 0.3574], ["N", 0.5, 0.3333, 0.3574], ["N", 0.6667, 0.6667, 0.3574], ["N", 0.8333, 1.0, 0.3574], ["N", 0.6667, 0.1667, 0.3574], ["N", 0.8333, 0.5, 0.3574], ["N", 0.0, 0.8333, 0.3574], ["N", 1.0, 0.3333, 0.3574], ["H", 0.3333, 1.0, 0.336], ["H", 0.1667, 0.1667, 0.336], ["H", 0.3333, 0.5, 0.336], ["H", 0.5, 0.8333, 0.336], ["H", 0.6667, 0.6667, 0.336], ["H", 0.6667, 0.1667, 0.336], ["H", 0.8333, 0.5, 0.336], ["H", 0.0, 0.8333, 0.336], ["H", 1.0, 0.3333, 0.336], ["Ga", 0.9971, 0.4967, 0.0021], ["Ga", 0.1595, 0.8289, 0.9996], ["Ga", 0.0018, 0.9999, 0.0036], ["Ga", 0.1655, 0.3289, 0.0019], ["Ga", 0.3323, 0.6622, 0.9992], ["Ga", 0.3344, 0.1684, 0.9975], ["Ga", 0.501, 0.4982, 0.9974], ["Ga", 0.6757, 0.8368, 1.0], ["Ga", 0.4966, 0.9977, 0.9991], ["Ga", 0.662, 0.3318, 0.9995], ["Ga", 0.8321, 0.6621, 0.0014], ["Ga", 0.8311, 0.167, 0.0015], ["N", 0.1681, 0.6671, 0.0133], ["N", 0.3292, 0.9966, 0.0117], ["N", 0.1707, 0.1668, 0.0144], ["N", 0.3345, 0.4986, 0.013], ["N", 0.5012, 0.8314, 0.0109], ["N", 0.4978, 0.3323, 0.0131], ["N", 0.666, 0.6658, 0.0132], ["N", 0.8348, 0.0027, 0.0147], ["N", 0.6608, 0.1638, 0.0137], ["N", 0.8295, 0.4942, 0.014], ["N", 0.9973, 0.8291, 0.0146], ["N", 0.9992, 0.3305, 0.0147], ["Ga", 0.1675, 0.6673, 0.0544], ["Ga", 0.3328, 0.0002, 0.0536], ["Ga", 0.1685, 0.1673, 0.0549], ["Ga", 0.3346, 0.5002, 0.0541], ["Ga", 0.5003, 0.8333, 0.0537], ["Ga", 0.4995, 0.3333, 0.0538], ["Ga", 0.6659, 0.6659, 0.0541], ["Ga", 0.8331, 0.0003, 0.0552], ["Ga", 0.6656, 0.1666, 0.0544], ["Ga", 0.8322, 0.4986, 0.0548], ["Ga", 0.9998, 0.8322, 0.0552], ["Ga", 1.0, 0.3326, 0.0552], ["N", 0.0, 0.5, 0.0679], ["N", 0.1667, 0.8333, 0.0679], ["N", 0.0, 0.0, 0.0679], ["N", 0.1667, 0.3333, 0.0679], ["N", 0.3333, 0.6667, 0.0679], ["N", 0.3333, 0.1667, 0.0679], ["N", 0.5, 0.5, 0.0679], ["N", 0.6667, 0.8333, 0.0679], ["N", 0.5, 0.0, 0.0679], ["N", 0.6667, 0.3333, 0.0679], ["N", 0.8333, 0.6667, 0.0679], ["N", 0.8333, 0.1667, 0.0679], ["Ga", 0.0, 0.5, 0.109], ["Ga", 0.1667, 0.8333, 0.109], ["Ga", 0.0, 0.0, 0.109], ["Ga", 0.1667, 0.3333, 0.109], ["Ga", 0.3333, 0.6667, 0.109], ["Ga", 0.3333, 0.1667, 0.109], ["Ga", 0.5, 0.5, 0.109], ["Ga", 0.6667, 0.8333, 0.109], ["Ga", 0.5, 0.0, 0.109], ["Ga", 0.6667, 0.3333, 0.109], ["Ga", 0.8333, 0.6667, 0.109], ["Ga", 0.8333, 0.1667, 0.109], ["N", 0.1667, 0.6667, 0.1225], ["N", 0.3333, 1.0, 0.1225], ["N", 0.1667, 0.1667, 0.1225], ["N", 0.3333, 0.5, 0.1225], ["N", 0.5, 0.8333, 0.1225], ["N", 0.5, 0.3333, 0.1225], ["N", 0.6667, 0.6667, 0.1225], ["N", 0.8333, 1.0, 0.1225], ["N", 0.6667, 0.1667, 0.1225], ["N", 0.8333, 0.5, 0.1225], ["N", 0.0, 0.8333, 0.1225], ["N", 1.0, 0.3333, 0.1225], ["Ga", 0.1667, 0.6667, 0.1635], ["Ga", 0.3333, 1.0, 0.1635], ["Ga", 0.1667, 0.1667, 0.1635], ["Ga", 0.3333, 0.5, 0.1635], ["Ga", 0.5, 0.8333, 0.1635], ["Ga", 0.5, 0.3333, 0.1635], ["Ga", 0.6667, 0.6667, 0.1635], ["Ga", 0.8333, 1.0, 0.1635], ["Ga", 0.6667, 0.1667, 0.1635], ["Ga", 0.8333, 0.5, 0.1635], ["Ga", 0.0, 0.8333, 0.1635], ["Ga", 1.0, 0.3333, 0.1635], ["N", 0.0, 0.5, 0.177], ["N", 0.1667, 0.8333, 0.177], ["N", 0.0, 0.0, 0.177], ["N", 0.1667, 0.3333, 0.177], ["N", 0.3333, 0.6667, 0.177], ["N", 0.3333, 0.1667, 0.177], ["N", 0.5, 0.5, 0.177], ["N", 0.6667, 0.8333, 0.177], ["N", 0.5, 0.0, 0.177], ["N", 0.6667, 0.3333, 0.177], ["N", 0.8333, 0.6667, 0.177], ["N", 0.8333, 0.1667, 0.177], ["Ga", 0.0, 0.5, 0.218], ["Ga", 0.1667, 0.8333, 0.218], ["Ga", 0.0, 0.0, 0.218], ["Ga", 0.1667, 0.3333, 0.218], ["Ga", 0.3333, 0.6667, 0.218], ["Ga", 0.3333, 0.1667, 0.218], ["Ga", 0.5, 0.5, 0.218], ["Ga", 0.6667, 0.8333, 0.218], ["Ga", 0.5, 0.0, 0.218], ["Ga", 0.6667, 0.3333, 0.218], ["Ga", 0.8333, 0.6667, 0.218], ["Ga", 0.8333, 0.1667, 0.218], ["N", 0.1667, 0.6667, 0.2315], ["N", 0.3333, 1.0, 0.2315], ["N", 0.1667, 0.1667, 0.2315], ["N", 0.3333, 0.5, 0.2315], ["N", 0.5, 0.8333, 0.2315], ["N", 0.5, 0.3333, 0.2315], ["N", 0.6667, 0.6667, 0.2315], ["N", 0.8333, 1.0, 0.2315], ["N", 0.6667, 0.1667, 0.2315], ["N", 0.8333, 0.5, 0.2315], ["N", 0.0, 0.8333, 0.2315], ["N", 1.0, 0.3333, 0.2315], ["H", 0.3333, 1.0, 0.2529], ["H", 0.1667, 0.1667, 0.2529], ["H", 0.3333, 0.5, 0.2529], ["H", 0.5, 0.8333, 0.2529], ["H", 0.6667, 0.6667, 0.2529], ["H", 0.6667, 0.1667, 0.2529], ["H", 0.8333, 0.5, 0.2529], ["H", 0.0, 0.8333, 0.2529], ["H", 1.0, 0.3333, 0.2529], ["O", 0.2856, 0.1715, 0.8039], ["Mg", 0.1162, 0.335, 0.7119], ["Mg", 0.326, 0.5078, 0.6495], ["O", 0.0198, 0.0078, 0.9656], ["O", 0.2717, 0.9462, 0.7776], ["O", 0.1551, 0.3295, 0.9622], ["O", 0.3095, 0.629, 0.9593], ["O", 0.2489, 0.3771, 0.8401], ["O", 0.2645, 0.5291, 0.7266], ["O", 0.3142, 0.9382, 0.8358], ["O", 0.6144, 0.6539, 0.8578], ["O", 0.2043, 0.3366, 0.6269], ["Mg", 0.1706, 0.1746, 0.65], ["O", 0.0137, 0.5249, 0.6272], ["Mg", 0.5778, 0.3037, 0.8016], ["O", 0.0842, 0.5576, 0.8647], ["O", 0.7622, 0.0984, 0.727], ["Mg", 0.123, 0.3754, 0.8093], ["O", 0.2678, 0.2819, 0.9063], ["Mg", 0.9235, 0.9878, 0.8083], ["Ge", 0.9243, 0.5006, 0.8459], ["O", 0.9666, 0.3601, 0.6995], ["O", 0.0577, 0.7073, 0.6682], ["Mg", 0.5884, 0.7149, 0.7147], ["O", 0.5127, 0.3619, 0.8362], ["Mg", 0.5071, 0.9788, 0.8297], ["O", 0.7222, 0.8473, 0.9619], ["Ge", 0.9828, 0.7452, 0.94], ["Mg", 0.2344, 0.9323, 0.7053], ["Ge", 0.2267, 0.9822, 0.8122], ["O", 0.4055, 0.0487, 0.7284], ["Mg", 0.4072, 0.7159, 0.9226], ["Mg", 0.9074, 0.2383, 0.9121], ["O", 0.5193, 0.9428, 0.7592], ["O", 0.0489, 0.1756, 0.7382], ["Ge", 0.8886, 0.4744, 0.781], ["Mg", 0.8914, 0.7057, 0.8048], ["O", 0.4889, 0.5694, 0.6856], ["O", 0.4972, 0.2428, 0.7631], ["O", 0.962, 0.1812, 0.8183], ["O", 0.3975, 0.3371, 0.7272], ["Mg", 0.6771, 0.1904, 0.6509], ["O", 0.747, 0.5035, 0.6725], ["O", 0.9979, 0.0299, 0.6266], ["O", 0.8405, 0.7718, 0.6771], ["O", 0.5528, 0.8332, 0.8201], ["O", 0.969, 0.2526, 0.8737], ["O", 0.543, 0.1142, 0.8011], ["Ge", 0.1475, 0.4768, 0.9509], ["O", 0.7564, 0.7703, 0.8072], ["O", 0.8322, 0.8933, 0.7231], ["O", 0.3534, 0.5624, 0.8918], ["Ge", 0.6761, 0.8, 0.8353], ["O", 0.2734, 0.7663, 0.9096], ["O", 0.2274, 0.6019, 0.6743], ["Mg", 0.5451, 0.9916, 0.7182], ["Ge", 0.5265, 0.6041, 0.891], ["O", 0.8106, 0.982, 0.7754], ["O", 0.5086, 0.4908, 0.6297], ["Mg", 0.1574, 0.1639, 0.9398], ["O", 0.6931, 0.8582, 0.6279], ["O", 0.7468, 0.4752, 0.7956], ["O", 0.1419, 0.8273, 0.9597], ["Mg", 0.513, 0.2466, 0.7194], ["O", 0.5187, 0.6697, 0.7551], ["Ge", 0.8552, 0.1344, 0.8486], ["O", 0.8838, 0.6323, 0.8425], ["Ge", 0.1198, 0.6253, 0.8989], ["O", 0.4964, 0.0105, 0.9584], ["O", 0.649, 0.3259, 0.6284], ["O", 0.2479, 0.1334, 0.8573], ["O", 0.2736, 0.3973, 0.7784], ["O", 0.8403, 0.646, 0.9629], ["O", 0.8041, 0.1613, 0.9633], ["Ge", 0.8872, 0.6613, 0.6594], ["O", 0.0473, 0.9095, 0.8093], ["O", 0.3629, 0.9703, 0.6751], ["Mg", 0.6799, 0.6593, 0.9407], ["Ge", 0.2897, 0.1437, 0.8928], ["Mg", 0.6828, 0.5084, 0.8595], ["Ge", 0.8193, 0.2778, 0.7186], ["Ge", 0.3309, 0.2803, 0.8348], ["O", 0.98, 0.6383, 0.9126], ["O", 0.2142, 0.8311, 0.6252], ["O", 0.967, 0.4407, 0.813], ["O", 0.8822, 0.0441, 0.6747], ["O", 0.4624, 0.1847, 0.9021], ["O", 0.596, 0.498, 0.9014], ["Mg", 0.491, 0.3404, 0.935], ["Ge", 0.3391, 0.5615, 0.7624], ["O", 0.9952, 0.6529, 0.7754], ["O", 0.6632, 0.2227, 0.6987], ["O", 0.0098, 0.4912, 0.9641], ["O", 0.4759, 0.8012, 0.7047], ["O", 0.4792, 0.3127, 0.6753], ["Mg", 0.1887, 0.3781, 0.8802], ["Ge", 0.8376, 0.0103, 0.6392], ["O", 0.2301, 0.3272, 0.6803], ["O", 0.9515, 0.0983, 0.9222], ["O", 0.8832, 0.814, 0.9236], ["O", 0.7709, 0.3863, 0.8639], ["Ge", 0.6595, 0.164, 0.9486], ["Ge", 0.3454, 0.9941, 0.6408], ["Mg", 0.1912, 0.7471, 0.765], ["O", 0.3313, 0.171, 0.959], ["O", 0.0984, 0.4554, 0.9147], ["Ge", 0.3974, 0.3947, 0.6941], ["O", 0.1807, 0.0057, 0.9143], ["O", 0.8229, 0.9552, 0.8489], ["O", 0.5915, 0.7417, 0.9151], ["Ge", 0.6024, 0.4294, 0.6495], ["O", 0.6819, 0.1021, 0.8528], ["O", 0.6403, 0.3053, 0.9602], ["Ge", 0.4564, 0.0586, 0.7676], ["Mg", 0.6048, 0.8468, 0.779], ["Mg", 0.6334, 0.2091, 0.88], ["O", 0.2076, 0.7567, 0.7233], ["Mg", 0.3113, 0.9902, 0.9397], ["Ge", 0.8771, 0.0505, 0.7434], ["O", 0.8127, 0.1519, 0.6286], ["O", 0.8251, 0.6524, 0.6258], ["O", 0.8427, 0.3531, 0.7532], ["O", 0.1152, 0.0088, 0.6898], ["O", 0.5239, 0.5009, 0.9598], ["Ge", 0.8768, 0.9512, 0.9423], ["Ge", 0.9367, 0.9356, 0.6921], ["Ge", 0.1595, 0.6557, 0.6447], ["Mg", 0.324, 0.2624, 0.7645], ["O", 0.2989, 0.1175, 0.6282], ["Ge", 0.2955, 0.6834, 0.7069], ["O", 0.2556, 0.6298, 0.7815], ["O", 0.5106, 0.0368, 0.6268], ["O", 0.711, 0.1822, 0.9141], ["O", 0.3068, 0.6503, 0.6263]]}, "structure_after_r2scan": {"lattice_angstrom": [[9.567, 5.524, 0.0], [-9.567, 5.524, 0.0], [0.0, 0.0, 47.646]], "sites_fractional": [["Ga", 0.9969, 0.4965, 0.5891], ["Ga", 0.1652, 0.8288, 0.5866], ["Ga", 0.9993, 0.001, 0.5879], ["Ga", 0.1732, 0.3367, 0.5898], ["Ga", 0.3288, 0.6662, 0.5885], ["Ga", 0.3276, 0.1575, 0.5885], ["Ga", 0.5015, 0.4972, 0.5895], ["Ga", 0.6672, 0.8337, 0.5896], ["Ga", 0.5002, 0.9982, 0.5885], ["Ga", 0.6617, 0.3271, 0.5886], ["Ga", 0.8347, 0.6671, 0.5886], ["Ga", 0.8338, 0.1681, 0.5894], ["N", 0.1609, 0.6612, 0.5743], ["N", 0.3324, 0.9959, 0.5743], ["N", 0.167, 0.1663, 0.5751], ["N", 0.3392, 0.5041, 0.5755], ["N", 0.4993, 0.831, 0.5759], ["N", 0.495, 0.3273, 0.576], ["N", 0.6669, 0.6664, 0.5761], ["N", 0.8324, 0.0013, 0.5751], ["N", 0.6677, 0.1652, 0.5754], ["N", 0.8295, 0.4962, 0.576], ["N", 0.0013, 0.8352, 0.5751], ["N", 0.0021, 0.3327, 0.5764], ["Ga", 0.166, 0.6656, 0.5339], ["Ga", 0.3335, 0.9999, 0.5339], ["Ga", 0.1669, 0.167, 0.5345], ["Ga", 0.3344, 0.5006, 0.5347], ["Ga", 0.5, 0.8328, 0.5348], ["Ga", 0.499, 0.3326, 0.5347], ["Ga", 0.6663, 0.6668, 0.5349], ["Ga", 0.833, 0.0003, 0.5345], ["Ga", 0.667, 0.1664, 0.5345], ["Ga", 0.833, 0.4996, 0.5347], ["Ga", 0.0002, 0.834, 0.5342], ["Ga", 0.0006, 0.3331, 0.535], ["N", 0.0, 0.5, 0.5209], ["N", 0.1667, 0.8333, 0.5209], ["N", 0.0, 0.0, 0.5209], ["N", 0.1667, 0.3333, 0.5209], ["N", 0.3333, 0.6667, 0.5209], ["N", 0.3333, 0.1667, 0.5209], ["N", 0.5, 0.5, 0.5209], ["N", 0.6667, 0.8333, 0.5209], ["N", 0.5, 0.0, 0.5209], ["N", 0.6667, 0.3333, 0.5209], ["N", 0.8333, 0.6667, 0.5209], ["N", 0.8333, 0.1667, 0.5209], ["Ga", 0.0, 0.5, 0.4799], ["Ga", 0.1667, 0.8333, 0.4799], ["Ga", 0.0, 0.0, 0.4799], ["Ga", 0.1667, 0.3333, 0.4799], ["Ga", 0.3333, 0.6667, 0.4799], ["Ga", 0.3333, 0.1667, 0.4799], ["Ga", 0.5, 0.5, 0.4799], ["Ga", 0.6667, 0.8333, 0.4799], ["Ga", 0.5, 0.0, 0.4799], ["Ga", 0.6667, 0.3333, 0.4799], ["Ga", 0.8333, 0.6667, 0.4799], ["Ga", 0.8333, 0.1667, 0.4799], ["N", 0.1667, 0.6667, 0.4664], ["N", 0.3333, 1.0, 0.4664], ["N", 0.1667, 0.1667, 0.4664], ["N", 0.3333, 0.5, 0.4664], ["N", 0.5, 0.8333, 0.4664], ["N", 0.5, 0.3333, 0.4664], ["N", 0.6667, 0.6667, 0.4664], ["N", 0.8333, 1.0, 0.4664], ["N", 0.6667, 0.1667, 0.4664], ["N", 0.8333, 0.5, 0.4664], ["N", 0.0, 0.8333, 0.4664], ["N", 1.0, 0.3333, 0.4664], ["Ga", 0.1667, 0.6667, 0.4253], ["Ga", 0.3333, 1.0, 0.4253], ["Ga", 0.1667, 0.1667, 0.4253], ["Ga", 0.3333, 0.5, 0.4253], ["Ga", 0.5, 0.8333, 0.4253], ["Ga", 0.5, 0.3333, 0.4253], ["Ga", 0.6667, 0.6667, 0.4253], ["Ga", 0.8333, 1.0, 0.4253], ["Ga", 0.6667, 0.1667, 0.4253], ["Ga", 0.8333, 0.5, 0.4253], ["Ga", 0.0, 0.8333, 0.4253], ["Ga", 1.0, 0.3333, 0.4253], ["N", 0.0, 0.5, 0.4119], ["N", 0.1667, 0.8333, 0.4119], ["N", 0.0, 0.0, 0.4119], ["N", 0.1667, 0.3333, 0.4119], ["N", 0.3333, 0.6667, 0.4119], ["N", 0.3333, 0.1667, 0.4119], ["N", 0.5, 0.5, 0.4119], ["N", 0.6667, 0.8333, 0.4119], ["N", 0.5, 0.0, 0.4119], ["N", 0.6667, 0.3333, 0.4119], ["N", 0.8333, 0.6667, 0.4119], ["N", 0.8333, 0.1667, 0.4119], ["Ga", 0.0, 0.5, 0.3708], ["Ga", 0.1667, 0.8333, 0.3708], ["Ga", 0.0, 0.0, 0.3708], ["Ga", 0.1667, 0.3333, 0.3708], ["Ga", 0.3333, 0.6667, 0.3708], ["Ga", 0.3333, 0.1667, 0.3708], ["Ga", 0.5, 0.5, 0.3708], ["Ga", 0.6667, 0.8333, 0.3708], ["Ga", 0.5, 0.0, 0.3708], ["Ga", 0.6667, 0.3333, 0.3708], ["Ga", 0.8333, 0.6667, 0.3708], ["Ga", 0.8333, 0.1667, 0.3708], ["N", 0.1667, 0.6667, 0.3574], ["N", 0.3333, 1.0, 0.3574], ["N", 0.1667, 0.1667, 0.3574], ["N", 0.3333, 0.5, 0.3574], ["N", 0.5, 0.8333, 0.3574], ["N", 0.5, 0.3333, 0.3574], ["N", 0.6667, 0.6667, 0.3574], ["N", 0.8333, 1.0, 0.3574], ["N", 0.6667, 0.1667, 0.3574], ["N", 0.8333, 0.5, 0.3574], ["N", 0.0, 0.8333, 0.3574], ["N", 1.0, 0.3333, 0.3574], ["H", 0.3333, 1.0, 0.336], ["H", 0.1667, 0.1667, 0.336], ["H", 0.3333, 0.5, 0.336], ["H", 0.5, 0.8333, 0.336], ["H", 0.6667, 0.6667, 0.336], ["H", 0.6667, 0.1667, 0.336], ["H", 0.8333, 0.5, 0.336], ["H", 0.0, 0.8333, 0.336], ["H", 1.0, 0.3333, 0.336], ["Ga", 0.9958, 0.4975, 0.0022], ["Ga", 0.1596, 0.8295, 0.9995], ["Ga", 0.9998, 0.9991, 0.0034], ["Ga", 0.1646, 0.3303, 0.0019], ["Ga", 0.3298, 0.6613, 0.9985], ["Ga", 0.3326, 0.1682, 0.9977], ["Ga", 0.5015, 0.4987, 0.9974], ["Ga", 0.6736, 0.8372, 0.9997], ["Ga", 0.4954, 0.9977, 0.9996], ["Ga", 0.661, 0.332, 0.9995], ["Ga", 0.8344, 0.6654, 0.0005], ["Ga", 0.8303, 0.1676, 0.0019], ["N", 0.1673, 0.6671, 0.0132], ["N", 0.3287, 0.9974, 0.0121], ["N", 0.1684, 0.1668, 0.0141], ["N", 0.3345, 0.4992, 0.0128], ["N", 0.499, 0.8303, 0.011], ["N", 0.4969, 0.3321, 0.0132], ["N", 0.6672, 0.6673, 0.0128], ["N", 0.8334, 0.0024, 0.0147], ["N", 0.6601, 0.1645, 0.014], ["N", 0.8284, 0.496, 0.0137], ["N", 0.9984, 0.8308, 0.0148], ["N", 0.9984, 0.3314, 0.0149], ["Ga", 0.1675, 0.6674, 0.0543], ["Ga", 0.3325, 0.0002, 0.0537], ["Ga", 0.1682, 0.1674, 0.0548], ["Ga", 0.3347, 0.5004, 0.0539], ["Ga", 0.4998, 0.8328, 0.0536], ["Ga", 0.4994, 0.3333, 0.0538], ["Ga", 0.6664, 0.6662, 0.0538], ["Ga", 0.8329, 0.0002, 0.0551], ["Ga", 0.6654, 0.1668, 0.0546], ["Ga", 0.8319, 0.499, 0.0546], ["Ga", 0.9999, 0.8323, 0.0551], ["Ga", 0.9999, 0.3329, 0.0552], ["N", 0.0, 0.5, 0.0679], ["N", 0.1667, 0.8333, 0.0679], ["N", 0.0, 0.0, 0.0679], ["N", 0.1667, 0.3333, 0.0679], ["N", 0.3333, 0.6667, 0.0679], ["N", 0.3333, 0.1667, 0.0679], ["N", 0.5, 0.5, 0.0679], ["N", 0.6667, 0.8333, 0.0679], ["N", 0.5, 0.0, 0.0679], ["N", 0.6667, 0.3333, 0.0679], ["N", 0.8333, 0.6667, 0.0679], ["N", 0.8333, 0.1667, 0.0679], ["Ga", 0.0, 0.5, 0.109], ["Ga", 0.1667, 0.8333, 0.109], ["Ga", 0.0, 0.0, 0.109], ["Ga", 0.1667, 0.3333, 0.109], ["Ga", 0.3333, 0.6667, 0.109], ["Ga", 0.3333, 0.1667, 0.109], ["Ga", 0.5, 0.5, 0.109], ["Ga", 0.6667, 0.8333, 0.109], ["Ga", 0.5, 0.0, 0.109], ["Ga", 0.6667, 0.3333, 0.109], ["Ga", 0.8333, 0.6667, 0.109], ["Ga", 0.8333, 0.1667, 0.109], ["N", 0.1667, 0.6667, 0.1225], ["N", 0.3333, 1.0, 0.1225], ["N", 0.1667, 0.1667, 0.1225], ["N", 0.3333, 0.5, 0.1225], ["N", 0.5, 0.8333, 0.1225], ["N", 0.5, 0.3333, 0.1225], ["N", 0.6667, 0.6667, 0.1225], ["N", 0.8333, 1.0, 0.1225], ["N", 0.6667, 0.1667, 0.1225], ["N", 0.8333, 0.5, 0.1225], ["N", 0.0, 0.8333, 0.1225], ["N", 1.0, 0.3333, 0.1225], ["Ga", 0.1667, 0.6667, 0.1635], ["Ga", 0.3333, 1.0, 0.1635], ["Ga", 0.1667, 0.1667, 0.1635], ["Ga", 0.3333, 0.5, 0.1635], ["Ga", 0.5, 0.8333, 0.1635], ["Ga", 0.5, 0.3333, 0.1635], ["Ga", 0.6667, 0.6667, 0.1635], ["Ga", 0.8333, 1.0, 0.1635], ["Ga", 0.6667, 0.1667, 0.1635], ["Ga", 0.8333, 0.5, 0.1635], ["Ga", 0.0, 0.8333, 0.1635], ["Ga", 1.0, 0.3333, 0.1635], ["N", 0.0, 0.5, 0.177], ["N", 0.1667, 0.8333, 0.177], ["N", 0.0, 0.0, 0.177], ["N", 0.1667, 0.3333, 0.177], ["N", 0.3333, 0.6667, 0.177], ["N", 0.3333, 0.1667, 0.177], ["N", 0.5, 0.5, 0.177], ["N", 0.6667, 0.8333, 0.177], ["N", 0.5, 0.0, 0.177], ["N", 0.6667, 0.3333, 0.177], ["N", 0.8333, 0.6667, 0.177], ["N", 0.8333, 0.1667, 0.177], ["Ga", 0.0, 0.5, 0.218], ["Ga", 0.1667, 0.8333, 0.218], ["Ga", 0.0, 0.0, 0.218], ["Ga", 0.1667, 0.3333, 0.218], ["Ga", 0.3333, 0.6667, 0.218], ["Ga", 0.3333, 0.1667, 0.218], ["Ga", 0.5, 0.5, 0.218], ["Ga", 0.6667, 0.8333, 0.218], ["Ga", 0.5, 0.0, 0.218], ["Ga", 0.6667, 0.3333, 0.218], ["Ga", 0.8333, 0.6667, 0.218], ["Ga", 0.8333, 0.1667, 0.218], ["N", 0.1667, 0.6667, 0.2315], ["N", 0.3333, 1.0, 0.2315], ["N", 0.1667, 0.1667, 0.2315], ["N", 0.3333, 0.5, 0.2315], ["N", 0.5, 0.8333, 0.2315], ["N", 0.5, 0.3333, 0.2315], ["N", 0.6667, 0.6667, 0.2315], ["N", 0.8333, 1.0, 0.2315], ["N", 0.6667, 0.1667, 0.2315], ["N", 0.8333, 0.5, 0.2315], ["N", 0.0, 0.8333, 0.2315], ["N", 1.0, 0.3333, 0.2315], ["H", 0.3333, 1.0, 0.2529], ["H", 0.1667, 0.1667, 0.2529], ["H", 0.3333, 0.5, 0.2529], ["H", 0.5, 0.8333, 0.2529], ["H", 0.6667, 0.6667, 0.2529], ["H", 0.6667, 0.1667, 0.2529], ["H", 0.8333, 0.5, 0.2529], ["H", 0.0, 0.8333, 0.2529], ["H", 1.0, 0.3333, 0.2529], ["O", 0.252, 0.1378, 0.8046], ["Mg", 0.06, 0.2853, 0.707], ["Mg", 0.3298, 0.5176, 0.6493], ["O", 0.01, 0.0028, 0.9653], ["O", 0.2361, 0.9171, 0.7775], ["O", 0.1518, 0.3291, 0.9623], ["O", 0.3002, 0.6239, 0.9587], ["O", 0.2276, 0.3487, 0.8394], ["O", 0.216, 0.4783, 0.7249], ["O", 0.2822, 0.906, 0.8346], ["O", 0.5926, 0.6263, 0.8578], ["O", 0.2174, 0.3472, 0.6264], ["Mg", 0.1701, 0.1749, 0.645], ["O", 0.993, 0.501, 0.6284], ["Mg", 0.5592, 0.2696, 0.8014], ["O", 0.0623, 0.5446, 0.8647], ["O", 0.6981, 0.0807, 0.728], ["Mg", 0.0986, 0.3506, 0.8083], ["O", 0.2451, 0.2565, 0.9055], ["Mg", 0.8866, 0.9613, 0.806], ["Ge", 0.901, 0.4785, 0.8462], ["O", 0.906, 0.3112, 0.6927], ["O", 0.0397, 0.6896, 0.6698], ["Mg", 0.5521, 0.6774, 0.7147], ["O", 0.489, 0.3264, 0.8355], ["Mg", 0.478, 0.9479, 0.83], ["O", 0.712, 0.8493, 0.9612], ["Ge", 0.9952, 0.7725, 0.938], ["Mg", 0.196, 0.8913, 0.7072], ["Ge", 0.1899, 0.9501, 0.8122], ["O", 0.3786, 0.0179, 0.7292], ["Mg", 0.3951, 0.6994, 0.9212], ["Mg", 0.8974, 0.2382, 0.9099], ["O", 0.4519, 0.8765, 0.7606], ["O", 0.9759, 0.1377, 0.7348], ["Ge", 0.8794, 0.4554, 0.7814], ["Mg", 0.8622, 0.6804, 0.8037], ["O", 0.4462, 0.5323, 0.6849], ["O", 0.4595, 0.206, 0.7653], ["O", 0.9315, 0.1556, 0.8165], ["O", 0.3654, 0.3056, 0.7268], ["Mg", 0.809, 0.3199, 0.6563], ["O", 0.75, 0.4819, 0.666], ["O", 0.9934, 0.0336, 0.6265], ["O", 0.8013, 0.7354, 0.6806], ["O", 0.5164, 0.7962, 0.8216], ["O", 0.9483, 0.2346, 0.8715], ["O", 0.5244, 0.0779, 0.7997], ["Ge", 0.1366, 0.4717, 0.9504], ["O", 0.7221, 0.7406, 0.8061], ["O", 0.7528, 0.8594, 0.7219], ["O", 0.3357, 0.5373, 0.8924], ["Ge", 0.6481, 0.7717, 0.8353], ["O", 0.2675, 0.7542, 0.9069], ["O", 0.1938, 0.5679, 0.6732], ["Mg", 0.4917, 0.9358, 0.7199], ["Ge", 0.5081, 0.5768, 0.8913], ["O", 0.7551, 0.9498, 0.7754], ["O", 0.5212, 0.4917, 0.6289], ["Mg", 0.1491, 0.1645, 0.9412], ["O", 0.6899, 0.864, 0.6279], ["O", 0.7237, 0.4404, 0.7918], ["O", 0.1487, 0.8312, 0.9601], ["Mg", 0.4819, 0.2195, 0.7238], ["O", 0.4714, 0.6222, 0.7544], ["Ge", 0.8291, 0.1118, 0.8474], ["O", 0.8507, 0.602, 0.8409], ["Ge", 0.1066, 0.6187, 0.8982], ["O", 0.4935, 0.01, 0.9593], ["O", 0.6447, 0.3068, 0.6277], ["O", 0.2265, 0.1038, 0.8582], ["O", 0.2301, 0.3471, 0.777], ["O", 0.8528, 0.6677, 0.9623], ["O", 0.7999, 0.1577, 0.964], ["Ge", 0.8751, 0.6597, 0.6594], ["O", 0.0115, 0.8832, 0.8092], ["O", 0.3244, 0.949, 0.676], ["Mg", 0.6813, 0.6636, 0.9414], ["Ge", 0.2633, 0.1148, 0.8938], ["Mg", 0.655, 0.4778, 0.8584], ["Ge", 0.7881, 0.2688, 0.7207], ["Ge", 0.3067, 0.2487, 0.8349], ["O", 0.9784, 0.6478, 0.9127], ["O", 0.1885, 0.8161, 0.6258], ["O", 0.9448, 0.417, 0.8143], ["O", 0.8719, 0.0255, 0.6762], ["O", 0.4337, 0.148, 0.9042], ["O", 0.5696, 0.4628, 0.8999], ["Mg", 0.4869, 0.3335, 0.9356], ["Ge", 0.2918, 0.5083, 0.7606], ["O", 0.9802, 0.6349, 0.7772], ["O", 0.6543, 0.279, 0.7057], ["O", 0.0005, 0.4853, 0.9643], ["O", 0.4358, 0.7568, 0.7038], ["O", 0.4532, 0.2915, 0.6725], ["Mg", 0.1722, 0.3562, 0.8792], ["Ge", 0.8338, 0.0133, 0.6404], ["O", 0.189, 0.2703, 0.6808], ["O", 0.9474, 0.1054, 0.9229], ["O", 0.8731, 0.8193, 0.9223], ["O", 0.7499, 0.3627, 0.8648], ["Ge", 0.6566, 0.1604, 0.949], ["Ge", 0.3332, 0.979, 0.6412], ["Mg", 0.1778, 0.7192, 0.7665], ["O", 0.3255, 0.1711, 0.9592], ["O", 0.082, 0.4468, 0.9144], ["Ge", 0.3598, 0.3559, 0.6932], ["O", 0.1573, 0.9788, 0.917], ["O", 0.7941, 0.9307, 0.8476], ["O", 0.5779, 0.7187, 0.9145], ["Ge", 0.584, 0.3995, 0.6484], ["O", 0.655, 0.0768, 0.853], ["O", 0.637, 0.3022, 0.9603], ["Ge", 0.421, 0.0201, 0.7683], ["Mg", 0.5549, 0.7952, 0.78], ["Mg", 0.6094, 0.1845, 0.8805], ["O", 0.1788, 0.7184, 0.7244], ["Mg", 0.3165, 0.9958, 0.9399], ["Ge", 0.8072, 0.0189, 0.7429], ["O", 0.8291, 0.1665, 0.6298], ["O", 0.8652, 0.7038, 0.6255], ["O", 0.8745, 0.3486, 0.7529], ["O", 0.0569, 0.9468, 0.7052], ["O", 0.5283, 0.4994, 0.9599], ["Ge", 0.8674, 0.9546, 0.9419], ["Ge", 0.891, 0.9003, 0.6968], ["Ge", 0.1409, 0.6443, 0.6449], ["Mg", 0.2905, 0.2215, 0.7647], ["O", 0.2906, 0.1051, 0.6271], ["Ge", 0.2565, 0.6386, 0.7068], ["O", 0.2057, 0.5699, 0.7813], ["O", 0.4853, 0.0013, 0.6264], ["O", 0.7002, 0.1738, 0.9142], ["O", 0.2919, 0.6466, 0.6265]]}, "definitions": "The barrier for holes is the channel's valence edge less the insulator's, and that for electrons is the insulator's conduction edge less the channel's. By our own rule, the glass's valence edge passes over one filled level for every 20 anions, which in oxides usually puts it 0.2 to 0.7 eV under the highest, and with nitrogen can put it further. Its conduction edge passes over up to as many empty levels that are spread over fewer than ten atoms.", "run_times": ["r²SCAN and HSE06 on the channel's crystal (4 atoms): 11 s on 16 vCPUs (Intel Xeon).", "melt, quench and vibrations of the glass with PET-MAD, 6 runs (120 atoms): 2,277 to 2,876 s each on 4 vCPUs (AMD EPYC).", "r²SCAN relaxation of the glass in the DFT code, 6 runs (120 atoms): 166 to 656 s each on 16 vCPUs (AMD EPYC, Intel Xeon).", "levels of the glass in the DFT code, once with HSE06 and twice with dielectric-dependent PBE0, 6 runs (120 atoms): 335 to 704 s each on 16 vCPUs (AMD EPYC).", "melt and quench of the insulator on the channel with PET-MAD, 10 runs (302 atoms): 1,591 to 2,232 s each on 16 vCPUs (AMD EPYC).", "r²SCAN relaxation of the stack in the DFT code, 10 runs (392 atoms): 380 to 859 s each on 16 vCPUs (AMD EPYC, Intel Xeon)."]}